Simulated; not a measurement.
{"step": "Al(CH3)F2* → Al(CH3)F* + F*", "face": "Ru(0001)", "about": "Part of a network of reactions for the thermal atomic layer deposition of Ru on itself. The slab was cut from the crystal at rev-vdW-DF2's lattice (a = 2.711, c = 4.276 Å), and is 6.4 Å thick, with its lowest 50% of atoms held. In rev-vdW-DF2's tests of this slab with Cl, CO and an adatom, a finer k-mesh than the energies' moved an energy of adsorption by up to 0.01 eV (0.5%), a wider cell (where the site was the same) by 0.01 eV (0.6%), and more held layers by 0.07 eV (3.3%), where the percentages are of those energies' mean size.", "method": "Plane-wave PAW DFT in our DFT code. rev-vdW-DF2 made the structures and vibrations, from starts that learned potentials proposed, and r²SCAN+rVV10, optB88-vdW and RPBE are single points on those structures. optB88-vdW is close kin to rev-vdW-DF2, so their agreement shows little, and RPBE has no dispersion, so it binds large fragments too weakly. A star marks what is adsorbed. Each fragment is alone in its cell on a clean face, where a film that grows is crowded and rough. Energies are electronic, with no zero-point energy unless they say so. The slab is Ru64, with its lowest 32 atoms held, in a cell of 1.02 nm² by 25 Å, with a dipole correction. Its k-mesh is 2×2 shifted for structures and 3×3 shifted for energies, which are extrapolated from a Gaussian smearing of 0.2 eV. Each energy had a search for lower electronic states. rev-vdW-DF2's also tested for a magnet, and the other methods have spin only where it found one. Wavenumbers are with the slab held still, so by the reduced mass the stretch of a bond to one of its atoms is too low, by up to about half where that atom is much the lighter. Reactants and products are each at their lowest found, and apart, from runs that aren't among those timed here. Free molecules and solids were relaxed in rev-vdW-DF2 too, in cells and meshes of their own, and each method has one cutoff for them and the slab. Atoms count as bonded within 1.22 times the sum of their covalent radii plus 0.1 Å, and hollows of different stacking aren't told apart.", "search": "The learned potential PET-MAD began 18 scans and 40 guesses with the bonds half made, and refined the lowest, which it also tried at 24 other places. Another learned potential climbed from 32 copies of the lowest tops. DFT tried 3 of the lowest paths, and a lower one may exist. Moves between sites and conformers are taken to be faster than the step. One calculator jumped between all these structures, which is the likely cause of any warning on its trajectory's energy.", "known_errors": ["Against 15 barriers of small molecules on Ru, Rh, Ir and NiAl, derived from measurements (three are those of functionals that match molecular beams, one of them RPBE), the mean absolute error was 0.41 eV (46% of the mean size) in rev-vdW-DF2, 0.50 (55%) in r²SCAN+rVV10, 0.35 (39%) in optB88-vdW and 0.16 (18%) in RPBE. On average rev-vdW-DF2 put the 7 from the gas 0.56 eV (77%) too low, the 5 splittings on the surface 0.29 eV (31%) too low and the 3 recombinations 0.28 eV (22%) too high. In rev-vdW-DF2, 29 differences between them of over 0.2 eV (0.87 on average) were 58% off, and 86% had the right sign. So rev-vdW-DF2 missed our pass mark (0.2 eV and 25%, with differences under 50% off and 85% right in sign). RPBE met it. Trends between faces are barely tested. No measured case had a halogen, a precursor or a large ligand, or was on Mo or a silicide.", "In all 26 whole reactions that were checked against tabulated enthalpies (of metal halides, carbonyls and RuO₄), all four methods put the way from the gaseous precursor to the film too far uphill, by a mean 1.6 to 1.9 eV a molecule (47% to 57% of the mean size). Their spread doesn't show this error, and how it's shared among the steps is unknown.", "A random 162 steps were searched again on PET-MAD alone, about three times as hard and from another seed. In rev-vdW-DF2 its top was over 0.1 eV lower (about 14% of a typical barrier) in 24, and that much higher in 11. Only 10 of the lower ones were converged saddles that lead to the products, and those were at most 0.5 eV lower.", "As a test of the program alone, VASP made r²SCAN+rVV10 single points on the same structures for 1099 steps of smaller fragments without spin. Its barriers differed from our DFT code's by a mean 0.004 eV (0.6% of their mean size), and by at most 0.03."], "outcome": "The top is a saddle that was converged on DFT's forces, with a negative curvature along its mode. DFT relaxations from its two sides gave the structures before and after it. Those could stop at 0.05 eV/Å, so either may be a shelf and no true minimum.", "top_above_the_reactants_eV": {"rev-vdW-DF2": 0.96, "r²SCAN+rVV10": 1.01, "optB88-vdW": 1.0, "RPBE": 0.97, "range": "0.05 eV, 5% of their mean size (0.05 eV without RPBE)"}, "top_above_the_free_molecule_eV": {"rev-vdW-DF2": -0.45, "r²SCAN+rVV10": -0.82, "optB88-vdW": -0.46, "RPBE": 0.38, "range": "1.20 eV, 227% of their mean size (0.37 eV without RPBE)", "signs": "differ, but only by RPBE's"}, "reaction_energy_eV": {"rev-vdW-DF2": 0.73, "r²SCAN+rVV10": 0.74, "optB88-vdW": 0.86, "RPBE": 0.92, "range": "0.19 eV, 23% of their mean size (0.13 eV without RPBE)", "signs": "agree"}, "rates": {"about": "By transition-state theory, at kT/h over the highest in free energy of the top and the two sides, with no tunnelling, diffusion or count of equivalent paths. Where two fragments meet, a constant is per site, and is to be multiplied by both coverages. The adsorbate's atoms vibrate harmonically on a rigid slab, with imaginary modes and those under 50 cm⁻¹ raised to that, which understates the entropy of what is loosely bound.", "°C": [200, 300, 400], "forward": {"rev-vdW-DF2_zero_point_change_to_the_top_eV": -0.04, "rev-vdW-DF2_prefactor_over_the_top_at_300_°C_per_s": "2.4e+13", "log10_rate_constant_per_s": {"rev-vdW-DF2": [3.5, 5.3, 6.5], "r²SCAN+rVV10": [2.9, 4.8, 6.1], "optB88-vdW": [3.1, 5.0, 6.2], "RPBE": [3.4, 5.2, 6.4], "range": [0.6, 0.5, 0.4], "range_without_RPBE": [0.6, 0.5, 0.4]}}, "backward": {"rev-vdW-DF2_zero_point_change_to_the_top_eV": 0.01, "rev-vdW-DF2_prefactor_over_the_top_at_300_°C_per_s": "8.3e+12", "log10_rate_constant_per_s": {"rev-vdW-DF2": [10.4, 10.8, 11.2], "r²SCAN+rVV10": [9.9, 10.5, 10.8], "optB88-vdW": [11.4, 11.6, 11.8], "RPBE": [12.3, 12.4, 12.5], "range": [2.4, 1.9, 1.7], "range_without_RPBE": [1.5, 1.1, 1.0]}}, "from_the_gas": {"about": "Of an ideal gas that is trapped at every collision, and then either leaves or takes this step, on 15 sites a nm².", "collisions_per_site_and_s_at_10_Pa": [9000.0, 8200.0, 7600.0], "log10_chance_per_collision": {"rev-vdW-DF2": [-0.1, -0.2, -0.5], "r²SCAN+rVV10": [0.0, 0.0, 0.0], "optB88-vdW": [-0.1, -0.2, -0.5], "RPBE": [-8.0, -7.2, -6.5], "range": [8.0, 7.2, 6.5], "range_without_RPBE": [0.1, 0.2, 0.5]}}}, "in_rev-vdW-DF2": {"apart": {"Al(CH3)F2*": "Al to 3 Ru; F to 1 Ru (×2)", "Al(CH3)F*": "Al to 3 Ru; C to 1 Ru", "F*": "F to 3 Ru"}, "along_the_path": {"before": {"eV_against_the_top_on_the_structures_mesh": -0.98, "parting_Al1–F7_Å": 1.76, "bonded": "Al to 3 Ru; F to 1 Ru (×2)"}, "top": {"eV_against_the_top_on_the_structures_mesh": 0.0, "parting_Al1–F7_Å": 2.86, "bonded": "Al to 3 Ru; F to 1 Ru; F to 2 Ru"}, "after": {"eV_against_the_top_on_the_structures_mesh": -0.03, "parting_Al1–F7_Å": 3.3, "bonded": "Al to 3 Ru; F to 1 Ru; F to 3 Ru"}}, "at_the_top": {"bonds_to_the_slab_Å": {"Al1–Ru(s)": [2.53, 2.75, 2.91], "F6–Ru(s)": [2.3], "F7–Ru(s)": [2.12, 2.31]}, "own_bonds_Å": {"Al1–C2": 1.95, "C2–H3": 1.1, "C2–H4": 1.1, "C2–H5": 1.1, "Al1–F6": 1.75}, "bader_charge_e": -0.1, "bader_charges_e": {"Al1": 2.08, "C2": -0.72, "H3": 0.01, "H4": 0.01, "H5": 0.03, "F6": -0.84, "F7": -0.66}, "work_function_eV": {"clean": 5.3, "with_it": 5.28}, "d_band_centre_of_the_bonded_atoms_when_clean_eV": -1.46, "largest_move_of_a_slab_atom_Å": 0.07, "wavenumbers_cm-1": "71i 50 64 65 83 94 113 138 195 274 368 568 627 659 675 1159 1390 1398 2939 3018 3030", "structure_Å": "Al1 0.00 0.00 2.20; C2 -0.79 0.47 3.92; H3 -1.88 0.58 3.84; H4 -0.56 -0.29 4.67; H5 -0.36 1.43 4.25; F6 1.66 -0.56 2.31; F7 0.86 2.70 1.79; Ru(s) -1.00 -0.79 0.01; Ru(s) 0.39 1.64 0.02; Ru(s) 1.77 -0.78 0.03; Ru(s) 1.74 3.89 0.01"}}, "notes": ["No barrier was sought between the gas and its adsorbed state."], "run_times": ["a search for a fragment's poses with the learned potential PET-MAD (71 atoms): 388 s on 16 vCPUs (AMD EPYC).", "a search for a step's saddles with the learned potential PET-MAD (71 atoms): 790 s on 16 vCPUs (AMD EPYC).", "rev-vdW-DF2 search for a saddle and its ends in our DFT code, with the learned potential PET-MAD choosing the steps (71 atoms): 911 s on 16 vCPUs (Intel Xeon).", "rev-vdW-DF2 relaxation of a slab in our DFT code (64 atoms): 29 s on 16 vCPUs (AMD EPYC).", "rev-vdW-DF2 single point on a slab in our DFT code, with a search for lower electronic states, 3 runs (64 to 71 atoms): 18 to 446 s each on 16 vCPUs (AMD EPYC, Intel Xeon).", "r²SCAN+rVV10 single point on a slab in our DFT code, with a search for lower electronic states, 2 runs (64 to 71 atoms): 115 to 295 s each on 16 vCPUs (AMD EPYC, Intel Xeon).", "optB88-vdW single point on a slab in our DFT code, with a search for lower electronic states, 2 runs (64 to 71 atoms): 35 to 75 s each on 16 vCPUs (AMD EPYC, Intel Xeon).", "RPBE single point on a slab in our DFT code, with a search for lower electronic states, 2 runs (64 to 71 atoms): 31 to 136 s each on 16 vCPUs (AMD EPYC, Intel Xeon).", "searches for saddles and their ends with a learned potential, and not DFT (71 atoms): 8 s on one shared H100.", "rev-vdW-DF2 force constants of an adsorbate by finite differences in our DFT code, 2 runs (71 atoms): 401 to 579 s each on 16 vCPUs (AMD EPYC, Intel Xeon)."]}